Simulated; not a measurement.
{"formula": "SrGdAl3O7", "space_group": "Cmm2", "property": "Mössbauer parameters", "of": {"nucleus": "155Gd"}, "method": {"name": "r²SCAN", "program": "dft", "known_error": "In our tests its isomer shifts missed 17 measured ones by 0.02 mm/s on average, of a range of 0.7."}, "notes": ["The parameters are for atoms at rest. Velocities are for the γ ray of 86.5 keV. The coupling is eQVzz, for the ground level's tabulated quadrupole moment Q of +1270 mb (Stone, IAEA, INDC(NDS)-0833, 2021).", "The isomer shift is against a source in SmPd₃, from the density at the nucleus by a straight line that is fitted to the measured shifts of 17 sites. Thirteen of those sites are in closely related silicides, and none is in an oxide. In our tests on three metals, Vzz was 0.4 to 1.6 times the measured one.", "Spin–orbit coupling is left out, which can move the gradients at and beside Gd. In our tests it moved some heavy elements' by next to nothing, and Bi's in Bi₂Se₃ by over half.", "The gradients are those of the magnetic state, whose order, uneven filling of the orbitals or slight distortion can give a site a gradient or an asymmetry that the structure's symmetry forbids.", "The remaining notes are on the crystal's structure and ground state.", "The gap in r²SCAN is typically 20 to 30% too narrow, by our tests.", "r²SCAN can choose the wrong magnetic order, or give one to a crystal that really has none."], "caution": "The crystal's structure or ground state is in some doubt; see the notes after the results.", "values": {"sites": {"Gd": {"isomer_shift_mm_per_s": 0.59, "quadrupole_coupling_mm_per_s": -11.53, "Vzz_1e21_V_per_m2": -26.2, "asymmetry": 0.33, "Vzz_axis": "along a"}}}, "structure": {"cell": {"a": 10.979, "b": 11.11, "c": 5.143}, "sites": [["Sr", "4e", 0, 0.1612, 0], ["Gd", "4d", 0.3395, 0, 0.0239], ["Al", "4c", 0.25, 0.25, 0.5025], ["Al", "4d", 0.1481, 0, 0.4699], ["Al", "4e", 0, 0.3594, 0.5489], ["O", "2a", 0, 0, 0.3545], ["O", "2b", 0, 0.5, 0.7067], ["O", "4d", 0.159, 0, 0.8043], ["O", "4e", 0, 0.3724, 0.2116], ["O", "8f", 0.1258, 0.2905, 0.6956], ["O", "8f", 0.2185, 0.1226, 0.307]], "relaxed_in": "r²SCAN", "starting_structure": "a guess, made by putting other elements into another crystal's structure, and relaxing or resizing it with learned potentials"}, "ground_state": {"method": "r²SCAN", "program": "dft", "energy_above_hull_meV_per_atom": 11, "magnetic_order": "antiferromagnetic", "kind_of_order_is_decided_in_this_method": false}, "notes_on_the_results": {"notes": ["No hyperfine field is given, since in our tests at Eu and Gd its contact part was 3 to 8 times the whole measured field.", "The remaining notes are on the crystal's structure and ground state.", "The magnetic order is undecided, since the lowest states are too close to rank with confidence."]}, "run_times": {"this_property": ["r²SCAN single point with electric field gradients (24 atoms, 128 k-points, spin-polarised): 85 s on 16 vCPUs (Intel Xeon)."]}}